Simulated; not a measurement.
{"formula": "Ti3Ru4Si", "space_group": "R-3m", "property": "relaxed structure and formation energy", "method": {"name": "r²SCAN", "program": "dft", "known_error": "On alloys and other crystals with few anions or none in our tests, it missed measured formation enthalpies by 0.05 eV per atom and volumes by 1.5% on average. Its competing phases and elements may have used one too. Put on one zero, their energies agreed within 0.13 meV per atom in nine of ten, but about one magnetic run in fifty ended in another state."}, "notes": ["A learned potential took the relaxation's first steps, and DFT finished it. No distortion of lower symmetry was looked for, except any that an order of spins or orbitals brings, so the crystal may be unstable against one.", "The hull is built from a list of measured and predicted phases of these elements, in the same method. Most of those were relaxed by a learned potential and then loosely by DFT, which in a few left the potential's cell as it was.", "In our tests the cohesive energies of 22 transition metals missed by 0.4 eV per atom on average, and a compound carries its elements' errors in proportion.", "A label such as Ti1 counts that element's sites, in the structure's order.", "The formation energy is relative to ω-Ti (lower in r²SCAN than its usual form), hcp Ru and diamond Si.", "Our list of phases has no other structure of this formula, so none was compared."], "caution": "Some of these results are doubtful; see the notes after them.", "structure": {"cell": {"a": 4.272, "c": 21.048}, "sites": [["Ti", "3a", 0, 0, 0], ["Ti", "6c", 0, 0, 0.2471], ["Ru", "6c", 0, 0, 0.1252], ["Ru", "6c", 0, 0, 0.3757], ["Si", "3b", 0, 0, 0.5]], "relaxed_in": "r²SCAN", "before_relaxation": {"source": "a calculated one from the Alexandria database", "space_group": "R-3m", "cell": {"a": 4.296, "c": 21.155}, "sites": [["Ti", "3a", 0, 0, 0], ["Ti", "6c", 0, 0, 0.2473], ["Ru", "6c", 0, 0, 0.1252], ["Ru", "6c", 0, 0, 0.3757], ["Si", "3b", 0, 0, 0.5]]}}, "values": {"formation_energy_eV_per_atom": -0.89, "energy_above_hull_meV_per_atom": 13, "cohesive_energy_eV_per_atom": 6.38, "band_gap_eV": 0.0, "states_at_fermi_level_per_eV_per_atom": 0.05, "unenhanced_sommerfeld_coefficient_mJ_per_K2_per_mol_of_atoms": 0.12, "density_g_per_cm3": 8.63, "volume_Å3_per_atom": 13.86, "magnetic_order": "none", "dimensions_of_bonding": 3, "is_polar": false, "nearest_neighbours_Å": {"Ti–Ru": 2.57, "Ru–Si": 2.62}, "neighbours": {"Ti1": "8 Ru (6 at 2.62 and 2 at 2.63 Å) and 6 Ti at 3.06 Å", "Ti2": "8 Ru at 2.57 to 2.71 Å, 3 Si at 2.99 Å and 3 Ti at 3.06 Å", "Ru1": "5 Ti (1 at 2.57, 3 at 2.60 and 1 at 2.63 Å), 3 Si at 2.62 Å and 6 Ru at 3.02 Å", "Ru2": "1 Si at 2.62 Å, 7 Ti (3 at 2.62, 3 at 2.63 and 1 at 2.71 Å) and 6 Ru (3 at 3.02 and 3 at 3.04 Å)", "Si": "8 Ru at 2.62 Å and 6 Ti at 2.99 Å"}, "lowest_mixture_of_other_formulas": [{"formula": "TiRu", "space_group": "Pm-3m", "share_of_atoms": 0.5, "formation_energy_eV_per_atom": -0.839, "structure_is_from": "the Materials Project"}, {"formula": "Ru2TiSi", "space_group": "Fm-3m", "share_of_atoms": 0.5, "formation_energy_eV_per_atom": -0.968, "structure_is_from": "the Materials Project"}], "energy_above_that_mixture_meV_per_atom": 13}, "notes_on_the_results": {"notes": ["The states at the Fermi level are averaged over about 0.1 eV. Its bands overlap so little that this average may be what gives it most of them, so they and the Sommerfeld coefficient are only rough.", "The relaxed crystal is itself among the listed phases, one from Alexandria.", "No lower state came from starting with parallel spins.", "Any gap is under 0.05 eV, as the valence and conduction bands touch or nearly do.", "Its bands, in r²SCAN, touch or overlap only slightly, and that functional can close a real gap."]}, "run_times": {"relaxation_and_ground_state": ["The learned potential PET-MAD, first guess at the structure, which DFT may not use (8 atoms): 11 s on 4 vCPUs (AMD EPYC).", "r²SCAN single point, 5 runs (8 atoms): from 5 s to 11 s (both of those: 256 k-points, spin-polarised, light settings) on 4 vCPUs, summing to 36 s.", "r²SCAN relaxation (8 atoms, 392 k-points, 6 steps): 11 s on 4 vCPUs (Intel Xeon 6975P-C).", "r²SCAN single point with band energies, 3 runs (8 atoms, 500 k-points): from 5 s (bands at 16 k-points) to 27 s (bands at 663 k-points) on 4 vCPUs, summing to 53 s.", "Together these used 7.4 vCPU-minutes."]}}